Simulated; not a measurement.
{"step": "Ru(chd)(CO)2* → Ru(CO)2* + chd*", "abbreviations": {"chd": "1,3-cyclohexadiene, C6H8"}, "face": "RuAl(100)", "about": "Part of a network of reactions for the thermal atomic layer deposition of RuAl on itself. The slab was cut from the crystal at rev-vdW-DF2's lattice (a = 2.993 Å), and is 8.8 Å thick, with its lowest 57% of atoms held and Al outermost. In rev-vdW-DF2 it had the lowest surface energy of 8 endings of 5 low-index faces that aren't polar, each in its smallest cell, at chemical potentials midway between those of the film's equilibria with its two neighbouring solids. In rev-vdW-DF2's tests of this slab with Cl, CO and an adatom, a finer k-mesh than the energies' moved an energy of adsorption by up to 0.02 eV (0.9%), a wider cell (where the site was the same) by 0.02 eV (0.9%), and more held layers by 0.02 eV (1.2%), where the percentages are of those energies' mean size.", "method": "Plane-wave PAW DFT in our DFT code. rev-vdW-DF2 made the structures and vibrations, from starts that learned potentials proposed, and r²SCAN+rVV10, optB88-vdW and RPBE are single points on those structures. optB88-vdW is close kin to rev-vdW-DF2, so their agreement shows little, and RPBE has no dispersion, so it binds large fragments too weakly. A star marks what is adsorbed. Each fragment is alone in its cell on a clean face, where a film that grows is crowded and rough. Energies are electronic, with no zero-point energy unless they say so. The slab is Al72Ru54, with its lowest 72 atoms held, in a cell of 1.61 nm² by 30 Å, with a dipole correction. Its k-mesh is 2×2 shifted for structures and 3×3 for energies, which are extrapolated from a Gaussian smearing of 0.2 eV. Each energy had a search for lower electronic states. rev-vdW-DF2's also tested for a magnet, and the other methods have spin only where it found one. Wavenumbers are with the slab held still, so by the reduced mass the stretch of a bond to one of its atoms is too low, by up to about half where that atom is much the lighter. Reactants and products are each at their lowest found, and apart, from runs that aren't among those timed here. Atoms count as bonded within 1.22 times the sum of their covalent radii plus 0.1 Å, and hollows of different stacking aren't told apart.", "search": "The learned potential PET-MAD began 32 scans, and refined the lowest, which it also tried at 24 other places. Another learned potential climbed from 32 copies of the lowest tops. DFT tried 3 of the lowest paths, and a lower one may exist. Moves between sites and conformers are taken to be faster than the step. One calculator jumped between all these structures, which is the likely cause of any warning on its trajectory's energy.", "known_errors": ["Against 15 barriers of small molecules on Ru, Rh, Ir and NiAl, derived from measurements (three are those of functionals that match molecular beams, one of them RPBE), the mean absolute error was 0.41 eV (46% of the mean size) in rev-vdW-DF2, 0.50 (55%) in r²SCAN+rVV10, 0.35 (39%) in optB88-vdW and 0.16 (18%) in RPBE. On average rev-vdW-DF2 put the 7 from the gas 0.56 eV (77%) too low, the 5 splittings on the surface 0.29 eV (31%) too low and the 3 recombinations 0.28 eV (22%) too high. In rev-vdW-DF2, 29 differences between them of over 0.2 eV (0.87 on average) were 58% off, and 86% had the right sign. So rev-vdW-DF2 missed our pass mark (0.2 eV and 25%, with differences under 50% off and 85% right in sign). RPBE met it. Trends between faces are barely tested. No measured case had a halogen, a precursor or a large ligand, or was on Mo or a silicide.", "In all 26 whole reactions that were checked against tabulated enthalpies (of metal halides, carbonyls and RuO₄), all four methods put the way from the gaseous precursor to the film too far uphill, by a mean 1.6 to 1.9 eV a molecule (47% to 57% of the mean size). Their spread doesn't show this error, and how it's shared among the steps is unknown.", "A random 162 steps were searched again on PET-MAD alone, about three times as hard and from another seed. In rev-vdW-DF2 its top was over 0.1 eV lower (about 14% of a typical barrier) in 24, and that much higher in 11. Only 10 of the lower ones were converged saddles that lead to the products, and those were at most 0.5 eV lower.", "As a test of the program alone, VASP made r²SCAN+rVV10 single points on the same structures for 1099 steps of smaller fragments without spin. Its barriers differed from our DFT code's by a mean 0.004 eV (0.6% of their mean size), and by at most 0.03."], "outcome": "In DFT a rough band between a minimum of the reactants and one of the products showed no saddle above both, so the top is the highest minimum on it.", "top_above_the_reactants_eV": {"rev-vdW-DF2": 0.77, "r²SCAN+rVV10": 0.98, "optB88-vdW": 0.62, "RPBE": 0.61, "range": "0.37 eV, 50% of their mean size (0.36 eV without RPBE)"}, "reaction_energy_eV": {"rev-vdW-DF2": -0.31, "r²SCAN+rVV10": -0.04, "optB88-vdW": -0.43, "RPBE": -0.56, "range": "0.52 eV, 155% of their mean size (0.39 eV without RPBE)", "signs": "agree"}, "rates": {"about": "By transition-state theory, at kT/h over the highest in free energy of the top and the two sides, with no tunnelling, diffusion or count of equivalent paths. Where two fragments meet, a constant is per site, and is to be multiplied by both coverages. The adsorbate's atoms vibrate harmonically on a rigid slab, with imaginary modes and those under 50 cm⁻¹ raised to that, which understates the entropy of what is loosely bound.", "°C": [200, 300, 400], "forward": {"rev-vdW-DF2_zero_point_change_to_the_top_eV": -0.1, "rev-vdW-DF2_prefactor_over_the_top_at_300_°C_per_s": "3.2e+13", "log10_rate_constant_per_s": {"rev-vdW-DF2": [6.3, 7.7, 8.7], "r²SCAN+rVV10": [4.0, 5.8, 7.0], "optB88-vdW": [7.9, 8.9, 9.7], "RPBE": [8.0, 9.1, 9.8], "range": [4.0, 3.3, 2.8], "range_without_RPBE": [3.9, 3.1, 2.7]}}, "backward": {"rev-vdW-DF2_zero_point_change_to_the_top_eV": -0.06, "rev-vdW-DF2_prefactor_over_the_top_at_300_°C_per_s": "3.3e+13", "log10_rate_constant_per_s": {"rev-vdW-DF2": [2.6, 4.6, 6.0], "r²SCAN+rVV10": [3.2, 5.1, 6.5], "optB88-vdW": [2.9, 4.8, 6.2], "RPBE": [1.7, 3.8, 5.4], "range": [1.5, 1.3, 1.1], "range_without_RPBE": [0.6, 0.5, 0.5]}}}, "in_rev-vdW-DF2": {"apart": {"Ru(chd)(CO)2*": "Ru to 4 Al and 1 Ru; C to 1 Al", "Ru(CO)2*": "Ru to 4 Al and 1 Ru", "chd*": "C to 1 Al (×3)"}, "along_the_path": {"before": {"eV_against_the_top_on_the_structures_mesh": -0.55, "parting_Ru1–C14_Å": 2.39, "bonded": "Ru to 4 Al and 1 Ru; C to 1 Al (×2)"}, "top": {"eV_against_the_top_on_the_structures_mesh": 0.0, "parting_Ru1–C14_Å": 3.56, "bonded": "Ru to 4 Al and 1 Ru; C to 1 Al (×2)"}, "after": {"eV_against_the_top_on_the_structures_mesh": 0.0, "parting_Ru1–C14_Å": 3.56, "bonded": "Ru to 4 Al and 1 Ru; C to 1 Al (×2)"}}, "at_the_top": {"bonds_to_the_slab_Å": {"Ru1–Al(s)": [2.52, 2.57, 2.64, 2.69], "Ru1–Ru(s)": [3.06], "C4–Al(s)": [2.08], "C6–Al(s)": [2.05]}, "own_bonds_Å": {"C2–C4": 1.47, "C4–C6": 1.56, "C6–C8": 1.54, "C8–C11": 1.53, "Ru1–H13": 2.0, "C11–H13": 1.17, "C2–C14": 1.35, "C11–C14": 1.49, "Ru1–C16": 1.9, "C16–O17": 1.17, "Ru1–C18": 1.9, "C18–O19": 1.17}, "bader_charge_e": -3.09, "bader_charges_e": {"Ru1": -0.89, "C2": -0.06, "C4": -0.54, "C6": -0.59, "C8": 0.05, "C11": 0.02, "C14": -0.06, "C16": 0.77, "O17": -1.15, "C18": 0.68, "O19": -1.14}, "work_function_eV": {"clean": 3.39, "with_it": 4.33}, "d_band_centre_of_the_bonded_atoms_when_clean_eV": -1.23, "largest_move_of_a_slab_atom_Å": 0.29, "wavenumbers_cm-1": "16 48 69 75 82 100 105 111 126 132 161 187 259 338 347 367 394 425 477 484 506 508 514 526 676 731 750 839 899 906 928 941 961 996 1055 1063 1096 1131 1190 1229 1258 1280 1295 1312 1376 1427 1582 1869 1898 2178 2831 2856 2888 2910 2986 3010 3080", "structure_Å": "Ru1 0.00 0.00 1.69; C2 -1.74 -3.88 3.07; H3 -1.20 -4.82 3.25; C4 -2.92 -3.96 2.20; H5 -3.47 -4.91 2.40; C6 -3.88 -2.73 2.21; H7 -4.89 -3.10 2.51; C8 -3.49 -1.66 3.25; H9 -3.85 -1.95 4.25; H10 -3.98 -0.69 3.02; C11 -1.98 -1.45 3.41; H12 -1.76 -0.74 4.21; H13 -1.60 -0.93 2.44; C14 -1.25 -2.74 3.60; H15 -0.33 -2.74 4.17; C16 1.36 -0.97 2.60; O17 2.20 -1.54 3.18; C18 -0.14 1.64 2.64; O19 -0.17 2.58 3.34; Ru(s) -0.09 -0.03 -1.37; Al(s) -0.08 2.02 0.10; Al(s) 1.95 0.00 0.10; Al(s) -2.13 -0.02 0.05; Al(s) -0.08 -2.10 0.10; Al(s) -2.26 -4.24 0.25; Al(s) -4.24 -2.17 0.28"}}, "notes": ["Whatever has over nine atoms other than H is in a wider cell than the rest. Each energy is taken against its own cell's clean slab."], "run_times": ["a search for a fragment's poses with the learned potential PET-MAD (145 atoms): 1,188 s on 16 vCPUs (AMD EPYC).", "a search for a step's saddles with the learned potential PET-MAD (145 atoms): 3,440 s on 16 vCPUs (AMD EPYC).", "rev-vdW-DF2 search for a saddle and its ends in our DFT code, with the learned potential PET-MAD choosing the steps, 2 runs (145 atoms): 1,459 to 4,065 s each on 16 vCPUs (AMD EPYC).", "rev-vdW-DF2 relaxation of a slab in our DFT code (126 atoms): 84 s on 16 vCPUs (AMD EPYC).", "rev-vdW-DF2 single point on a slab in our DFT code, with a search for lower electronic states, 3 runs (126 to 145 atoms): 59 to 556 s each on 16 vCPUs (AMD EPYC).", "r²SCAN+rVV10 single point on a slab in our DFT code, with a search for lower electronic states, 2 runs (126 to 145 atoms): 273 to 326 s each on 16 vCPUs (AMD EPYC).", "optB88-vdW single point on a slab in our DFT code, with a search for lower electronic states, 2 runs (126 to 145 atoms): 100 to 137 s each on 16 vCPUs (AMD EPYC).", "RPBE single point on a slab in our DFT code, with a search for lower electronic states, 2 runs (126 to 145 atoms): 68 to 88 s each on 16 vCPUs (AMD EPYC).", "searches for saddles and their ends with a learned potential, and not DFT (145 atoms): 22 s on one shared H100.", "rev-vdW-DF2 force constants of an adsorbate by finite differences in our DFT code, 4 runs (145 atoms): 886 to 1,437 s each on 16 vCPUs (AMD EPYC)."]}